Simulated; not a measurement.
{"formula": "Y6Ni13Al4", "space_group": "Im-3m", "property": "relaxed structure and formation energy", "method": {"name": "r²SCAN", "program": "dft", "known_error": "On alloys and other crystals with few anions or none in our tests, it missed measured formation enthalpies by 0.05 eV per atom and volumes by 1.5% on average. Its competing phases and elements may have used any of our builds. Put on one zero, their energies agreed within 0.13 meV per atom in nine of ten, but about one magnetic run in fifty ended in another state."}, "notes": ["A learned potential took the relaxation's first steps, and DFT finished it. No distortion of lower symmetry was looked for, except any that an order of spins or orbitals brings, so the crystal may be unstable against one.", "The hull is built from a list of measured and predicted phases of these elements, in the same method. Most of those were relaxed by a learned potential and then loosely by DFT, which in a few left the potential's cell as it was.", "In our tests the cohesive energies of 22 transition metals missed by 0.4 eV per atom on average, and a compound carries its elements' errors in proportion.", "The states at the Fermi level are averaged over about 0.1 eV.", "A label such as Ni1 counts that element's sites, in the structure's order.", "The formation energy is relative to hcp Y (ferromagnetic in r²SCAN, unlike the real metal; the moments lower that metal by about 40 meV per Y atom), ferromagnetic fcc Ni and fcc Al.", "Our list of phases has no other structure of this formula, so none was compared."], "structure": {"cell": {"a": 8.935}, "sites": [["Y", "12e", 0.2995, 0, 0], ["Ni", "2a", 0, 0, 0], ["Ni", "24h", 0, 0.3311, 0.3311], ["Al", "8c", 0.25, 0.25, 0.25]], "relaxed_in": "r²SCAN", "before_relaxation": {"source": "a guess, made by putting other elements into another crystal's structure, and relaxing or resizing it with learned potentials", "space_group": "Im-3m", "cell": {"a": 8.969}, "sites": [["Y", "12e", 0.3009, 0, 0], ["Ni", "2a", 0, 0, 0], ["Ni", "24h", 0, 0.3311, 0.3311], ["Al", "8c", 0.25, 0.25, 0.25]]}}, "values": {"formation_energy_eV_per_atom": -0.509, "energy_above_hull_meV_per_atom": 9, "cohesive_energy_eV_per_atom": 4.84, "band_gap_eV": 0.0, "states_at_fermi_level_per_eV_per_atom": 0.35, "unenhanced_sommerfeld_coefficient_mJ_per_K2_per_mol_of_atoms": 0.82, "density_g_per_cm3": 6.54, "volume_Å3_per_atom": 15.51, "magnetic_order": "none", "dimensions_of_bonding": 3, "is_polar": false, "nearest_neighbours_Å": {"Ni–Al": 2.46, "Y–Ni": 2.68}, "neighbours": {"Y": "9 Ni (1 at 2.68, 4 at 2.79 and 4 at 2.97 Å) and 4 Al at 3.19 Å", "Ni1": "6 Y at 2.68 Å [octahedron]", "Ni2": "2 Al at 2.46 Å, 6 Ni (4 at 2.58 and 2 at 3.02 Å) and 4 Y (2 at 2.79 and 2 at 2.97 Å)", "Al": "6 Ni at 2.46 Å and 6 Y at 3.19 Å [icosahedron]"}, "shortest_distances_of_other_pairs_Å": {"Y–Y": 3.58}, "lowest_mixture_of_other_formulas": [{"formula": "Y3Ni6Al2", "space_group": "Im-3m", "share_of_atoms": 0.841, "formation_energy_eV_per_atom": -0.528, "structure_is_from": "the Materials Project"}, {"formula": "YNi4Al", "space_group": "Cmmm", "share_of_atoms": 0.126, "formation_energy_eV_per_atom": -0.492, "structure_is_by_analogy": true}, {"formula": "Y15Ni32", "space_group": "F-43m", "share_of_atoms": 0.033, "formation_energy_eV_per_atom": -0.371, "structure_is_from": "the Materials Project"}], "energy_above_that_mixture_meV_per_atom": 9}, "notes_on_the_results": {"notes": ["The relaxed crystal is itself among the listed phases, one built by analogy with a form of Y₆Pt₁₃Al₄.", "No lower state came from starting with parallel spins."]}, "run_times": {"relaxation_and_ground_state": ["The learned potential PET-OMat, first guess at the structure, which DFT may not use (23 atoms): 8 s on 4 vCPUs (Intel Xeon).", "r²SCAN single point, 4 runs (23 atoms): from 9 s (5×5×5 k-mesh, light settings) to 44 s (5×5×5 k-mesh, spin-polarised, light settings) on 4 vCPUs (Intel Xeon), summing to 93 s.", "r²SCAN single point (23 atoms, 7×7×7 k-mesh): 19 s on 16 vCPUs (Intel Xeon).", "r²SCAN relaxation (23 atoms, 5×5×5 k-mesh, 4 steps): 8 s on 16 vCPUs (Intel Xeon).", "r²SCAN single point with band energies (23 atoms, 5×5×5 k-mesh, bands at 47 k-points): 7 s on 16 vCPUs (AMD EPYC).", "Together these used 16 vCPU-minutes."]}}